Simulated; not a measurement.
{"film": "amorphous In₂O₃", "defect": "one H in an oxygen vacancy", "series": "Single H atoms in oxygen vacancies in amorphous In₂O₃, from site to site", "method": "Plane-wave PAW DFT in our DFT code, at the one k-point (¼, ¼, ¼) and at the film's own fixed lattice. r²SCAN found the structures, with the middle of a smooth cutoff at 330 eV in the searches and then at 540 eV. HSE06, DD-PBE0 and HISS are single points at those structures, at 510 eV. DD-PBE0 has 1/ε∞ = 0.243 of exact exchange, by the film's calculated ε∞, and HISS is a double range-separated hybrid. An even number of electrons was relaxed without spin, and then tested for a lower magnetic state in r²SCAN, but in the hybrids only at saddles with a narrow gap. \"HSE06, relaxed\" is no single point, but has each structure converged again in HSE06. At each charge DFT relaxed starting structures about the site, and for a full shell that stayed there a learned potential proposed more. The lowest form at the site was taken, which needn't be the lowest in the cell. Where hops were searched, it then settled, step by step, into any lower minimum that it reaches with its electrons kept, either over less than 0.2 eV or, if that minimum is no hop away, by a way no higher than its lowest hop. Values are for the settled form unless they say otherwise. Only forms with the H on metal were searched, and a hydroxyl beside trapped electrons may lie lower. Further electrons count as the defect's if a metal within 4.2 Å of the H has a good share of them, so their trap may be a new bond beside it. Some starts at −1 moved metals or an O by 1 to 3 Å to make room for one, and how fast such a form arises is unknown. The learned potential followed up only the first round of those starts, and only where that gave a new or lower form. A formation energy has the Fermi level at the conduction edge, counts O from ½O₂ and H from ½H₂ at rest, and has Kumagai and Oba's correction for a charge's images. A level (q/q′) is the Fermi level at which those charges tie. Levels are counted from the same method's conduction edge in the perfect cell, with its atoms at rest, so a negative one is in the gap and a positive one in the band. That edge is at Γ, from a 2×2×2 mesh. Electrons that spread over more than a quarter of the atoms are the band's, and give no value. Atoms' shares and charges, lengths and harmonic wavenumbers are r²SCAN's. A free energy adds the ideal gas and three modes for each atom that comes or goes, and no other change in the film's vibrations or edges. To see whether the glass itself had relaxed, each full shell's form was undone, with any missing O put back in the best of up to 25 holes. A form one hop away wasn't, and may include such a gain. It's the end of one of the lowest few hops, and others may end lower. In, Ga and Zn count as bonded to O within 2.65, 2.35 and 2.5 Å, and to H within 2.45, 2.2 and 2.25. A bond to O is broken or made if it passes that by 0.15 Å on both sides. Coordinates are in Å from the O, the vacant site, the H or the middle of two H.", "film's_making": "The film is modelled by 7 cubic, periodic and stoichiometric cells of 180 atoms, with no surface and no hydrogen of their own. A learned potential cooled each from a melt, at 30 K/ps from 1,900 to 700 K, at no pressure. Most compositions were cooled more slowly, but those like this one then tend to crystallise. 5 more of this film's cells were dropped for beginning to crystallise. r²SCAN relaxed the cells to zero pressure, though a cube keeps a shear stress of about 1 GPa, and aged them: it put a vacancy (neutral, and +2) or a proton at each O, or a hydride beside each metal atom, relaxed, undid that and relaxed again, and kept any form that was over 0.04 eV lower with no O–O or metal–metal bond. A wider search can still find lower ones. A sputtered or ALD film isn't made so, and its structure may differ.", "known_errors": "At 34 sites r²SCAN's search was repeated with twice the effort and another seed. Of their 60 forms, 49 kept their energy within 0.05 eV. Seven came out lower, by up to 0.4 eV (about 30% of r²SCAN's gap), and four higher, by up to 0.75. Forms in five compositions were relaxed again in cells eight times as large, in r²SCAN at the lower cutoff and with no new search. Some bare vacancies then gave their electrons to the band, and fell by 0.4 to 1.5 eV (30% of r²SCAN's gap or more), so the small cell can hold forms that a film wouldn't. They were all three neutral ones whose filled level lay within 0.3 eV of the conduction edge, three of 13 from there to 0.7, and seven of nine at +1 within 0.6, but none of 13 deeper forms. With electrons kept at the defect, 39 levels moved by 0.05 eV (root mean square; 4% of that gap), and 81 formation energies by 0.06, but 20 others, in which more than five atoms move over 0.5 Å, by 0.18 (15%). At the same structures, 16 r²SCAN levels differed in VASP by 0.04 eV, and 40 formation energies by 0.07 (root mean squares; 3 and 5% of the gap). From each method's conduction edge, 29 levels lay on average 0.57 eV higher in r²SCAN than in the RPA with G₀W₀'s edge, and 0.40 higher in HSE06 (19 and 14% of G₀W₀'s gap). DD-PBE0's and HISS's differed from the RPA's by 2 and 5% of it (root mean squares), though their gaps are 17% wider. Those tests were made before starts that rearrange the film were added at −1. With about twice the starts, that form's energy then stayed within 0.05 eV at 11 of 16 sites, fell at two, by up to 0.7 eV (about half of r²SCAN's gap), and rose at three, by up to 0.5. In cells eight times as large, 20 forms with two electrons trapped beside one H were relaxed again too. Five of the nine whose filled level lay over r²SCAN's conduction edge or within 0.3 eV of it gave them to the band, but none of 11 deeper ones. With their electrons kept, their levels moved by 0.05 eV (root mean square; 3% of r²SCAN's gap). ", "lab_check": "We found no measured thermodynamic level or formation energy of this defect in an amorphous film, so those and their trends with composition are unchecked. In crystalline ZnO, r²SCAN makes H on an O site a shallow donor, as is observed. Five of hydrogen's harmonic wavenumbers in crystalline ZnO and In₂O₃ were 5.3% from measured ones in r²SCAN (root mean square, with the stretches' anharmonicity taken out), which just misses our bar of 5%. This defect's two were 8% low and 5% high. HSE06's gap of amorphous InGaZnO₄ is 21% under measured ones, and DD-PBE0's and HISS's are 8 to 9% over.", "cell": {"atoms": "In72 O108", "side_Å": 13.46, "film's_density_g/cm³": 6.77}, "site": "cell 1, site 159 (In3), an O that was chosen at random, apart from its cell's others", "that_O_in_the_perfect_film": {"its_metals_(and_how_many_O_each_has)": "In at 2.02 Å (5 O), In at 2.10 Å (6 O), In at 2.16 Å (5 O)", "Bader_charge_e": -1.25, "electron's_potential_energy_over_the_mean_at_O_eV": 0.13, "atoms_within_3.5_Å_xyz": "O 0.00 0.00 0.00; In -1.02 0.46 -1.68; In 1.99 0.65 -0.18; In -0.65 -1.93 0.71; O 0.33 -1.24 2.45; O -2.05 -1.80 -0.92; O 1.52 0.78 -2.45; O 1.63 1.59 2.12; O 2.93 -1.31 -0.25; In 0.04 0.66 3.27; O 1.81 2.78 -0.58; O -3.06 0.95 -1.36"}, "cell's_gap_eV": {"r²SCAN": 1.18, "HSE06": 2.13, "DD-PBE0": 2.75, "HISS": 3.08, "HSE06, relaxed": 2.22}, "calculated_static_permittivity_in_the_correction": 15.9, "charges": [{"charge": "+1", "starting_structures": "28", "hydrogen_is": "H on metal", "hydrogen": [{"nearest_O_Å": 2.758, "its_metals": "In at 1.81 Å (5 O), In at 2.14 Å (5 O)", "Bader_charge_e": -0.43}], "from_the_chosen_site_Å": 0.32, "film's_change": {"furthest_move": "O by 0.97 Å", "move_over_0.5_Å": "4 O", "bonds_made": "1 In–O"}, "atoms_within_3.5_Å_xyz": "H 0.00 0.00 0.00; In -1.00 0.17 -1.49; In 2.08 0.48 -0.12; In -0.77 -2.43 0.89; O 1.45 0.49 -2.29; O -1.94 -1.91 -0.74; O 0.29 -1.48 2.39; O 1.52 1.24 2.12; O 2.77 -1.49 -0.07; O 1.82 2.54 -0.49; O -3.04 0.72 -1.14; O -1.12 2.42 -1.99; O -0.87 3.21 0.74; In -0.03 0.35 3.39", "H's_wavenumbers_cm⁻¹": [1469, 827, 545], "formation_energy_eV": {"r²SCAN": 2.46, "HSE06": 2.44, "DD-PBE0": 2.72, "HISS": 3.09, "HSE06, relaxed": 2.48}, "of_which_the_images'_correction_in_r²SCAN_eV": 0.1, "a_lower_form_one_hop_away": {"hop": "from H on metal to a hydroxyl", "barrier_in_r²SCAN_eV": 0.96, "formation_energy_eV": {"r²SCAN": 1.84, "HSE06": 1.72, "DD-PBE0": 2.0, "HISS": 2.5, "HSE06, relaxed": 1.76}}, "to_add_for_a_free_energy_eV": {"for its O, against 0.2 bar of O₂": {"100 °C": -0.39}, "for its H, against 0.05 bar of H₂": {"100 °C": 0.29}, "note": "Those two gases can't be in equilibrium together. In H₂, water sets a far lower potential for O, which wasn't calculated."}}, {"charge": "0", "starting_structures": "4, of which 2 gave electrons to the conduction band", "hydrogen_is": "H on metal", "hydrogen": [{"nearest_O_Å": 2.47, "its_metals": "In at 1.85 Å (5 O), In at 1.93 Å (5 O)", "Bader_charge_e": -0.43}], "trapped_electrons": {"of_the_highest_filled_level": "In with 4 O has 18% (and gains 0.34 e), In with 4 O has 16% (and gains 0.33 e)", "closest_of_those_metals": "In–In at 3.26 Å, against 3.62 in the perfect film"}, "from_the_chosen_site_Å": 0.86, "film's_change": {"furthest_move": "O by 3.42 Å", "move_over_0.5_Å": "4 O and 4 In", "bonds_broken": "4 In–O", "bonds_made": "5 In–O"}, "trapped_electrons'_Kohn–Sham_level_eV": {"r²SCAN": -0.32, "HSE06": -0.81, "DD-PBE0": -1.41, "HISS": -1.41, "HSE06, relaxed": -0.76}, "formation_energy_eV": {"r²SCAN": 6.03, "HSE06": 5.95, "DD-PBE0": 5.96, "HISS": 6.51, "HSE06, relaxed": 5.95}}, {"charge": "−1", "starting_structures": "60, of which 39 gave electrons to the conduction band, 2 trapped their charge elsewhere in the film and 13 were passed over, as undoing such a form left the glass itself lower", "hydrogen_is": "H on metal", "hydrogen": [{"nearest_O_Å": 2.676, "its_metals": "In at 1.84 Å (4 O), In at 2.18 Å (5 O)", "Bader_charge_e": -0.47}], "trapped_electrons": {"of_the_highest_filled_level": "In with 3 O has 25% (and gains 0.72 e), In with 5 O has 13% (and gains 0.36 e)", "closest_of_those_metals": "In–In at 2.99 Å, against 3.37 in the perfect film"}, "from_the_chosen_site_Å": 2.49, "film's_change": {"furthest_move": "O by 0.81 Å", "move_over_0.5_Å": "1 O and 1 In", "bonds_broken": "2 In–O", "bonds_made": "1 In–O"}, "atoms_within_3.5_Å_xyz": "H 0.00 0.00 0.00; In -1.27 -0.98 0.90; In 1.64 0.25 1.42; O 2.04 -1.65 0.53; O 0.45 1.99 1.76; O -0.02 -0.69 2.64; O -2.59 -0.63 -0.81; In 0.89 -2.59 -0.94; O -0.70 -2.98 0.45; In 0.80 -0.16 -3.15; O -0.28 -2.13 -2.61; O -1.27 0.52 -3.11; In -0.54 3.35 0.40; O 3.21 1.17 0.25", "H's_wavenumbers_cm⁻¹": [1383, 873, 597], "trapped_electrons'_Kohn–Sham_level_eV": {"r²SCAN": -0.11, "HSE06": -0.6, "DD-PBE0": -1.19, "HISS": -1.1, "HSE06, relaxed": -0.68}, "formation_energy_eV": {"r²SCAN": 4.66, "HSE06": 4.32, "DD-PBE0": 4.04, "HISS": 4.33, "HSE06, relaxed": 4.27}, "of_which_the_images'_correction_in_r²SCAN_eV": 0.07, "to_add_for_a_free_energy_eV": {"for its O, against 0.2 bar of O₂": {"100 °C": -0.39}, "for its H, against 0.05 bar of H₂": {"100 °C": 0.29}, "note": "Those two gases can't be in equilibrium together. In H₂, water sets a far lower potential for O, which wasn't calculated."}}], "level_(+1/−1)_from_the_conduction_edge_eV": {"r²SCAN": 1.1, "HSE06": 0.94, "DD-PBE0": 0.66, "HISS": 0.62, "HSE06, relaxed": 0.89}, "that_level_with_the_lower_forms_one_hop_away_eV": {"r²SCAN": 1.41, "HSE06": 1.3, "DD-PBE0": 1.02, "HISS": 0.91, "HSE06, relaxed": 1.25}, "stable_charge_at_the_conduction_edge,_before_any_hop": {"r²SCAN": "+1", "HSE06": "+1", "DD-PBE0": "+1", "HISS": "+1", "HSE06, relaxed": "+1"}, "those_methods_agree_on_it": true, "formation_energy_of_this_site's_vacancy_with_no_H,_before_any_settling_elsewhere,_by_charge_eV": {"+2": {"r²SCAN": 2.05, "HSE06": 1.95, "DD-PBE0": 2.51, "HISS": 2.98, "HSE06, relaxed": 2.02}, "0": {"r²SCAN": 3.23, "HSE06": 3.08, "DD-PBE0": 3.09, "HISS": 3.6}}, "energy_of_filling_it_from_H₂,_for_each_H,_with_electrons_at_the_conduction_edge_eV": {"from charge 0 to +1": {"r²SCAN": -0.77, "HSE06": -0.64, "DD-PBE0": -0.38, "HISS": -0.52}, "from charge +2 to +1": {"r²SCAN": 0.41, "HSE06": 0.49, "DD-PBE0": 0.2, "HISS": 0.1, "HSE06, relaxed": 0.46}}, "notes": ["At charge 0, in r²SCAN, the highest filled level lies over the conduction edge or within 0.6 eV of it, so in a larger cell the band may take its electrons.", "At charge 0, the program warns of unconfirmed_state in HSE06, DD-PBE0 and relaxed HSE06.", "At charge 0, the form given is a separate and much higher structure, and not the lowest charge's form with one electron fewer, so no level is taken from it.", "At charge −1, in r²SCAN, the highest filled level lies over the conduction edge or within 0.3 eV of it, so in a larger cell the band may take its electrons."], "note_on_the_runs": "A run of rough relaxations has up to four, with the time of all and the steps of the longest.", "run_times": ["rough r²SCAN relaxations of a search, in our DFT code, 18 runs (180 atoms): 84 to 700 s each on 8 vCPUs (AMD EPYC).", "relaxations with a learned potential, and not DFT, 2 runs (180 atoms): 9 s each on one shared H100.", "rough r²SCAN relaxations of a search, in our DFT code, 47 runs (180 atoms): 128 to 3,602 s each on 4 vCPUs (AMD EPYC, AMD EPYC 9755, Intel Xeon).", "r²SCAN relaxation and single point, in our DFT code, 4 runs (180 atoms): 296 to 1,760 s each on 8 vCPUs (AMD EPYC, Intel Xeon).", "single points in HSE06, DD-PBE0, HISS, with the search for lower states, in our DFT code, 2 runs (180 atoms): 41 to 47 s each on one H200.", "HSE06 relaxation and single point, in our DFT code, 2 runs (180 atoms): 21 to 22 s each on one H200.", "r²SCAN force constants by finite differences, in our DFT code, 2 runs (180 atoms): 284 to 462 s each on 8 vCPUs (AMD EPYC, Intel Xeon).", "single points in HSE06, DD-PBE0, HISS, with the search for lower states, in our DFT code, 2 runs (180 atoms): 54 to 220 s each on one H100.", "HSE06 relaxation and single point, in our DFT code, 2 runs (180 atoms): 26 to 110 s each on one H100.", "the molecule O₂ in each method, in our DFT code (2 atoms): 53 s on one H200.", "the molecule H₂ in each method, in our DFT code (2 atoms): 69 s on one H200.", "r²SCAN force constants by finite differences, in our DFT code (180 atoms): 11 s on one H200.", "rough r²SCAN relaxations of a search, in our DFT code (180 atoms): 10 s on one H200.", "r²SCAN relaxation and single point, in our DFT code (180 atoms): 13 s on one H200.", "single points in r²SCAN, HSE06, DD-PBE0, HISS, with the search for lower states, in our DFT code (180 atoms): 135 s on one H200.", "single points in HSE06, with the search for lower states, in our DFT code (180 atoms): 39 s on one H200."]}